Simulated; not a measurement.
{"title": "NH₃(g) → NH₂* + H*, at two neighbouring rebonded atoms at a step's foot (bare Si and bare Si) on Si(001)-2×1 with rebonded SB steps", "sort": "dissociative adsorption", "process": "epitaxy on Si from the vapour, or its doping, pretreatment or contamination", "equation": "NH₃(g) → NH₂* + H*", "surface": "Si(001)-2×1 with rebonded SB steps: a strip of the top layer, three dimers long, that repeats every eight surface spacings. The steps cross its dimer rows, and the lower terrace's first atoms are bonded to their edges. It is clean. The site is two neighbouring rebonded atoms at a step's foot (Si and Si), which are bare. In the equation, * marks a group on the surface.", "molecules": ["ammonia"], "series": [{"series": "dissociative adsorption, as the face changes (reaction: NH₃(g) → NH₂* + H*; crystal: Si; cover of the other sites: none)", "what_changes": "the face", "here": "(001)-2×1 with rebonded SB steps, at two neighbouring rebonded atoms at a step's foot (bare Si and bare Si)"}, {"series": "dissociative adsorption, as the reaction changes (crystal: Si; face: (001)-2×1 with rebonded SB steps; cover of the other sites: none; at two neighbouring rebonded atoms at a step's foot (bare Si and bare Si))", "what_changes": "the reaction", "here": "NH₃(g) → NH₂* + H*"}, {"series": "dissociative adsorption, as the cover of the other sites changes (reaction: NH₃(g) → NH₂* + H*; crystal: Si; face: (001)-2×1 with rebonded SB steps; at two neighbouring rebonded atoms at a step's foot (bare Si and bare Si))", "what_changes": "the cover of the other sites", "here": "none"}, {"series": "dissociative adsorption, as the site changes (reaction: NH₃(g) → NH₂* + H*; crystal: Si; face: (001)-2×1 with rebonded SB steps; cover of the other sites: none)", "what_changes": "the site", "here": "at two neighbouring rebonded atoms at a step's foot (bare Si and bare Si)"}], "method": {"slab": "The slab has 7 atomic layers, and was built at the bulk's r²SCAN+rVV10 lattice constants. Its lowest two layers are held, as is the underside's ending of H. The top's reconstruction and cover were chosen, and weren't tested against others. For this record DFT relaxed all but the 128 held atoms of the slab's 268 (Si₂₀₄H₆₄), in a periodic cell of 15.37 by 30.75 Å at 90° (4.73 nm²) that is 22.5 Å high.", "dft": "Plane-wave PAW DFT in our DFT code, with a cutoff of 510 eV (around which the plane waves fade out), the single k-point (0.25, 0.25), Gaussian smearing of 0.02 eV and a dipole correction. Each gas is one molecule in a box, at the same cutoff. Structures were converged on r²SCAN+rVV10's own forces, to 0.03 eV/Å unless a doubt says otherwise, by our optimiser, in which a learned potential only chooses the next point. Each energy is then a single point with a search for lower electronic states, magnetic ones included. The values in HSE06-D3(BJ), rev-vdW-DF2 and RPBE are such single points on r²SCAN+rVV10's structures, and not those methods' own minima or saddles. RPBE has no dispersion term, so can put a state that dispersion binds, as it does a large adsorbed molecule, far too high.", "search": "Paths were searched with the potential PET-MAD (PET-MAD-S 1.6, learned from r²SCAN without spin), with D3(BJ) added. From 2 choices of reacting atoms it relaxed 96 poses with the bonds half made, tried to climb from 2 of them to saddles, and drove the bonds from 10 other starts, and found 12 paths, repeats included. 2 of the lowest paths were then tried in DFT. The record gives one that runs downhill from the gas if there is one, and otherwise the lowest, preferring those without side reactions. Each saddle has a negative curvature in DFT, and was followed down on both sides. A lower path, or another reaction altogether, may exist. Any barrier between the gas and the path's start wasn't searched for in DFT.", "zero_point_terms": "They are harmonic, from the vibrations of 11 atoms at and around the reacting bonds, with all the others held. Each is for r²SCAN+rVV10's own states, and needn't suit a method whose value is between others.", "warnings": "The optimiser's points go through the program's interface for dynamics, which can warn of a trajectory's energy whenever the search jumps to an unrelated structure. A real change of electronic state at a given structure shows against its single point, and is then listed as a doubt."}, "known_errors": ["This sort of step missed our check against measurements. Against 3 measured activation energies of hydrides' and HCl's sticking on Si(001) and Ge(001), with zero-point terms added and the lowest of our mechanisms for each, r²SCAN+rVV10 was off by 0.33 eV on average (98% of their mean size), and too low in each. On the same structures the error was 0.26 eV (77%) in HSE06-D3(BJ), 0.21 eV (62%) in rev-vdW-DF2, 0.19 eV (57%) in RPBE. An apparent activation energy of sticking is only a rough measure of the saddle's energy from the gas.", "In 94 random steps of this kind, a second search with two to four times the tries found a path more than 0.1 eV lower, or one with no barrier, in 6, where barriers averaged 1.0 eV. Six slower ones hadn't ended, and neither search can find a mechanism that wasn't among its routes.", "On our structures, mostly of non-metals, VASP's single points repeated 133 of r²SCAN+rVV10's barriers to 0.008 eV on average (1% of their mean size), and 159 reaction energies to 0.012 eV (1%). A finer k-mesh moved such values by under 0.01 eV on average (under 1%), and by 0.17 eV at most.", "Energies are electronic ones, extrapolated to no smearing, with no zero-point, thermal or entropy terms and no spin–orbit coupling. They hold for this slab and coverage, and the slab's size wasn't varied for this case."], "doubts": ["Some of these results are doubtful; see the notes after them."], "reacting_bonds": {"site_and_mechanism": "NH₂ goes to a surface Si atom and H to the other", "bonds_to_form": ["N269–Si24", "H270–Si23"], "bonds_to_break": ["N269–H270"]}, "outcome": "One saddle was found on the path.", "values": [{"quantity": "barrier", "definition": "The energy of the saddle less that of the path's start.", "eV": {"r²SCAN+rVV10": 0.62, "HSE06-D3(BJ)": 0.78, "rev-vdW-DF2": 0.68, "RPBE": 0.74}, "agreement": "The slab's 3 methods with dispersion span 0.16 eV, or 26% of r²SCAN+rVV10's value.", "zero_point_term_to_add_eV": {"r²SCAN+rVV10": -0.18}}, {"quantity": "saddle's energy from the gas", "definition": "The energy of the saddle less that of the reactants apart. It's negative where the saddle lies below the gas's level.", "eV": {"r²SCAN+rVV10": -1.05, "HSE06-D3(BJ)": -0.95, "rev-vdW-DF2": -0.82, "RPBE": -0.41}, "agreement": "The slab's 3 methods with dispersion agree on the sign, and span 0.23 eV, or 22% of r²SCAN+rVV10's value. RPBE, without dispersion, has the same sign as r²SCAN+rVV10.", "zero_point_term_to_add_eV": {"r²SCAN+rVV10": -0.03}}, {"quantity": "reverse barrier", "definition": "The energy of the saddle less that of the path's end.", "eV": {"r²SCAN+rVV10": 1.5, "HSE06-D3(BJ)": 1.53, "rev-vdW-DF2": 1.43, "RPBE": 1.49}, "agreement": "The slab's 3 methods with dispersion span 0.10 eV, or 7% of r²SCAN+rVV10's value.", "zero_point_term_to_add_eV": {"r²SCAN+rVV10": -0.03}}, {"quantity": "adsorption energy", "definition": "The energy of the path's start less that of the reactants apart. It's negative where the gas binds. In that state Si24–N269 formed already, though none of the step's bonds has parted. Only places near the reacting sites were searched.", "eV": {"r²SCAN+rVV10": -1.67, "HSE06-D3(BJ)": -1.73, "rev-vdW-DF2": -1.5, "RPBE": -1.15}, "agreement": "The slab's 3 methods with dispersion agree on the sign, and span 0.23 eV, or 14% of r²SCAN+rVV10's value. RPBE, without dispersion, has the same sign as r²SCAN+rVV10.", "zero_point_term_to_add_eV": {"r²SCAN+rVV10": 0.15}}, {"quantity": "reaction energy", "definition": "The energy of the path's end less that of the reactants apart. It's negative where the step releases energy. The product is the minimum in which this path ends, and may not be the lowest.", "eV": {"r²SCAN+rVV10": -2.56, "HSE06-D3(BJ)": -2.48, "rev-vdW-DF2": -2.26, "RPBE": -1.9}, "agreement": "The slab's 3 methods with dispersion agree on the sign, and span 0.30 eV, or 12% of r²SCAN+rVV10's value. RPBE, without dispersion, has the same sign as r²SCAN+rVV10.", "zero_point_term_to_add_eV": {"r²SCAN+rVV10": 0.0}}, {"quantity": "reaction energy to the lowest product found", "definition": "The same equation's energy, to the lowest product of a separate search over sites and conformers, which a learned potential proposed and DFT relaxed. No path to that product was calculated. This case's series take this value. Its route or site, before it relaxed: NH₂ goes to a surface Si atom and H to the other. In it Si23 is bonded to N269, Si55, Si54 and Si27; Si24 is bonded to H270, Si56, Si55 and Si28; N269 is bonded to H271, H272 and Si23; H270 is bonded to Si24.", "eV": {"r²SCAN+rVV10": -2.61, "HSE06-D3(BJ)": -2.52, "rev-vdW-DF2": -2.31, "RPBE": -1.94}, "agreement": "The slab's 3 methods with dispersion agree on the sign, and span 0.30 eV, or 11% of r²SCAN+rVV10's value. RPBE, without dispersion, has the same sign as r²SCAN+rVV10."}], "rate_constants": {"about": "log₁₀ of rates in s⁻¹ over one saddle at one site, by harmonic transition-state theory. Each takes its method's energies, and r²SCAN+rVV10's quantum vibrations of the atoms that the zero-point terms cover, with those under 50 cm⁻¹ raised to that. The spread is that of the methods with dispersion. It isn't the whole error, since tunnelling, other paths, anharmonic motion and the other atoms' entropy are left out. None is given where a barrier is too low for the theory, or from a molecule that the method binds by under 3kT. They haven't been checked against measurements, and aren't rates of growth or etching.", "tables": [{"of": "From the path's start over the saddle. The molecule can desorb instead, so this doesn't rank gases by how readily they react.", "rates": [{"celsius": 400, "log10_per_second": {"r²SCAN+rVV10": 8.9, "HSE06-D3(BJ)": 7.7, "rev-vdW-DF2": 8.4, "RPBE": 8.0}, "spread_in_decades": 1.2}, {"celsius": 600, "log10_per_second": {"r²SCAN+rVV10": 9.7, "HSE06-D3(BJ)": 8.7, "rev-vdW-DF2": 9.3, "RPBE": 9.0}, "spread_in_decades": 1.0}, {"celsius": 800, "log10_per_second": {"r²SCAN+rVV10": 10.2, "HSE06-D3(BJ)": 9.4, "rev-vdW-DF2": 9.9, "RPBE": 9.6}, "spread_in_decades": 0.8}, {"celsius": 1000, "log10_per_second": {"r²SCAN+rVV10": 10.5, "HSE06-D3(BJ)": 9.9, "rev-vdW-DF2": 10.3, "RPBE": 10.1}, "spread_in_decades": 0.6}]}, {"of": "Backwards from the path's end over the saddle.", "rates": [{"celsius": 400, "log10_per_second": {"r²SCAN+rVV10": 1.3, "HSE06-D3(BJ)": 1.1, "rev-vdW-DF2": 1.8, "RPBE": 1.4}, "spread_in_decades": 0.7}, {"celsius": 600, "log10_per_second": {"r²SCAN+rVV10": 3.8, "HSE06-D3(BJ)": 3.7, "rev-vdW-DF2": 4.2, "RPBE": 3.9}, "spread_in_decades": 0.5}, {"celsius": 800, "log10_per_second": {"r²SCAN+rVV10": 5.4, "HSE06-D3(BJ)": 5.3, "rev-vdW-DF2": 5.7, "RPBE": 5.5}, "spread_in_decades": 0.4}, {"celsius": 1000, "log10_per_second": {"r²SCAN+rVV10": 6.5, "HSE06-D3(BJ)": 6.4, "rev-vdW-DF2": 6.8, "RPBE": 6.6}, "spread_in_decades": 0.4}]}]}, "notes": ["HSE06-D3(BJ)'s values are less sure, since the program warned of the surface before the step, the path's start, the saddle and the path's end (dispersion reference change).", "In rev-vdW-DF2 the atoms' moments differ much from r²SCAN+rVV10's in the saddle."], "states": {"about": "All of these are r²SCAN+rVV10's, unless a key names another method. An atom's number is its place in the cell, and a bonded neighbour is any atom within about 1.3 times the sum of the covalent radii, which at a saddle can be a mere contact. Energies count from the surface before the step, with any arriving gas far away. An imaginary wavenumber is from DFT's curvature along a direction that the optimiser's model gave, so its size is a lower limit. Stiff vibrations are the harmonic ones above 1300 cm⁻¹, of the atoms around the reacting bonds alone. Bader's charges are left out where their basins were doubtful, and on a slab with covalent bonds between like atoms, where their signs can mislead. Löwdin's are on another scale, and are too positive by the electrons that their orbitals miss, as their mean shows. Atoms' moments are Hirshfeld's. A slab's gap and edges are those of the whole thin slab at its k-points, surface states and underside included, so they aren't the material's own. Those points omit Γ, so they can overstate even the slab's gap, and serve only to compare states. Where a molecule has no bound empty level, its LUMO is a state of its box. The dipole is the whole cell's, and is positive where its positive end is on top.", "in_order": [{"state": "the surface before the step", "is": "a minimum", "bonded_neighbours_Å": {"Si23": "Si54 2.35, Si55 2.35, Si27 2.47", "Si24": "Si55 2.41, Si56 2.42, Si28 2.52"}, "loewdin_charges_e": {"Si23": 0.2, "Si24": -0.1, "mean of all atoms": 0.04}, "gap_eV": {"r²SCAN+rVV10": 0.39, "HSE06-D3(BJ)": 0.66}, "band_edges_from_the_vacuum_eV": {"r²SCAN+rVV10": {"highest_filled": -5.05, "lowest_empty": -4.66}, "HSE06-D3(BJ)": {"highest_filled": -5.15, "lowest_empty": -4.49}}, "dipole_e_Å": -0.39}, {"state": "the arriving gas", "is": "a molecule of NH₃", "lengths_Å": {"N269–H270": 1.01}, "stiff_vibrations_per_cm": [1670, 1671, 3473, 3592, 3595], "bonded_neighbours_Å": {"N269": "H270 1.01, H271 1.01, H272 1.01", "H270": "N269 1.01"}, "loewdin_charges_e": {"N269": -0.82, "H270": 0.33, "mean of all atoms": 0.04}, "homo_lumo_gap_eV": {"r²SCAN+rVV10": 6.23, "HSE06-D3(BJ)": 6.76}}, {"state": "the path's start", "is": "a minimum", "energy_eV": -1.67, "lengths_Å": {"N269–Si24": 1.95, "H270–Si23": 3.14, "N269–H270": 1.02}, "stiff_vibrations_per_cm": [1323, 1621, 1639, 3357, 3462, 3510], "bonded_neighbours_Å": {"Si23": "Si55 2.42, Si54 2.44, Si27 2.52", "Si24": "N269 1.95, Si55 2.38, Si56 2.38, Si28 2.50", "N269": "H271 1.02, H272 1.02, H270 1.02, Si24 1.95", "H270": "N269 1.02"}, "loewdin_charges_e": {"Si23": -0.23, "Si24": 0.35, "N269": -0.62, "H270": 0.37, "mean of all atoms": 0.04}, "gap_eV": {"r²SCAN+rVV10": 0.35, "HSE06-D3(BJ)": 0.62}, "dipole_e_Å": 0.16, "other_bonds_since_the_reactants": "Si1–Si57 and Si3–Si59 formed, and Si2–Si57 and Si4–Si59 parted"}, {"state": "the saddle", "is": "a saddle", "energy_eV": -1.05, "lengths_Å": {"N269–Si24": 1.84, "H270–Si23": 1.85, "N269–H270": 1.39}, "angles_deg": {"H270–N269–Si24": 104, "N269–H270–Si23": 150}, "imaginary_wavenumber_per_cm": 1299, "stiff_vibrations_per_cm": [1565, 3452, 3544], "bonded_neighbours_Å": {"Si23": "H270 1.85, Si55 2.39, Si54 2.46, Si27 2.50", "Si24": "N269 1.84, Si55 2.38, Si56 2.43, Si28 2.48", "N269": "H271 1.02, H272 1.02, Si24 1.84", "H270": "Si23 1.85"}, "loewdin_charges_e": {"Si23": -0.13, "Si24": 0.42, "N269": -0.69, "H270": 0.15, "mean of all atoms": 0.04}, "moments_muB": {"cell": 0.0, "Si21": 0.44, "Si22": -0.37, "Si1": -0.19, "Si7": -0.12}, "gap_eV": {"r²SCAN+rVV10": 0.35, "HSE06-D3(BJ)": 0.61}, "dipole_e_Å": 0.07, "other_bonds_since_the_reactants": "Si3–Si59 formed, and Si4–Si59 parted"}, {"state": "the path's end", "is": "a minimum", "energy_eV": -2.56, "lengths_Å": {"N269–Si24": 1.72, "H270–Si23": 1.49, "N269–H270": 3.62}, "stiff_vibrations_per_cm": [1572, 2166, 3548, 3644], "bonded_neighbours_Å": {"Si23": "H270 1.49, Si55 2.38, Si54 2.39, Si27 2.48", "Si24": "N269 1.72, Si55 2.40, Si56 2.43, Si28 2.49", "N269": "H271 1.01, H272 1.01, Si24 1.72", "H270": "Si23 1.49"}, "loewdin_charges_e": {"Si23": 0.18, "Si24": 0.56, "N269": -0.85, "H270": -0.04, "mean of all atoms": 0.04}, "moments_muB": {"cell": 0.0, "Si21": 0.16, "Si8": -0.15, "Si7": 0.13, "Si22": -0.12}, "gap_eV": {"r²SCAN+rVV10": 0.38, "HSE06-D3(BJ)": 0.67}, "dipole_e_Å": -0.11, "other_bonds_since_the_reactants": "Si4–Si59 parted"}]}, "structures": {"about": "Positions in Å of the reacting groups and the atoms that hold them, with the vacuum along +z. The slab is periodic in its plane, so two bonded atoms may be printed a cell apart. The minima and saddles are r²SCAN+rVV10's.", "the path's start": "Si23 7.76 10.42 14.03; Si24 11.51 10.61 13.51; Si27 7.74 12.91 13.60; Si28 11.47 13.11 13.57; Si54 5.89 9.81 12.59; Si55 9.52 9.83 12.48; Si56 13.55 9.84 12.54; N269 11.36 9.90 15.31; H270 10.42 10.08 15.67; H271 12.04 10.31 15.96; H272 11.50 8.89 15.32", "the saddle": "Si23 7.85 10.44 13.88; Si24 11.36 10.65 13.63; Si27 7.75 12.92 13.58; Si28 11.44 13.13 13.58; Si54 5.83 9.83 12.63; Si55 9.55 9.85 12.31; Si56 13.40 9.81 12.60; N269 10.65 10.11 15.24; H270 9.28 10.16 15.02; H271 10.88 10.66 16.05; H272 10.80 9.13 15.47", "the path's end": "Si23 7.70 10.49 13.70; Si24 11.48 10.63 13.78; Si27 7.73 12.97 13.58; Si28 11.47 13.11 13.59; Si54 5.71 9.84 12.54; Si55 9.63 9.80 12.50; Si56 13.41 9.82 12.53; N269 11.32 10.14 15.42; H270 7.72 10.03 15.12; H271 11.83 10.61 16.15; H272 11.16 9.17 15.66"}, "notes_on_the_results": {"doubts": ["Each slab's structure was made without spin, and wasn't made again where a single point found a lower state, to keep the steps buckled. ", "The single point of the lowest product has a force of 0.10 eV/Å, where the run that made its structure had 0.03. That run had no spin, and the single point has moments.", "The program warned of the lowest product in HSE06-D3(BJ) (dispersion reference change).", "By the path's start, Si1–Si57 formed, and Si2–Si57 and Si4–Si59 parted too. The equation doesn't show that, and the energies include it.", "The single point of the saddle, whose energy is the one used, lies 0.07 eV below the run that made its structure, so the two are probably in different electronic states."]}, "run_times": ["relaxations with the learned potential PET-MAD and D3(BJ) (268 atoms): 100 s on 8 vCPUs (AMD EPYC).", "r²SCAN+rVV10 relaxation in our DFT code, with the learned potential PET-MAD choosing the steps, 12 runs (268 to 272 atoms): 182 to 1,631 s each on 16 vCPUs (AMD EPYC, Intel Xeon).", "a run of our DFT code that needed more memory, 16 runs (268 to 272 atoms): 148 to 1,429 s each on 16 vCPUs (AMD EPYC, AMD EPYC 9755).", "r²SCAN+rVV10 single point in our DFT code, with a search for lower electronic states, 15 runs (268 to 272 atoms): 378 to 3,646 s each on 32 vCPUs (AMD EPYC, Intel Xeon, Intel Xeon 6975P-C).", "search for the step's paths with the learned potential PET-MAD and D3(BJ) (272 atoms): 5,447 s on 16 vCPUs (AMD EPYC).", "r²SCAN+rVV10 relaxation of a molecule in our DFT code, with the learned potential PET-MAD choosing the steps (4 atoms): 12 s on 8 vCPUs (AMD EPYC).", "r²SCAN+rVV10 single point of a molecule in our DFT code, with a search for lower electronic states (4 atoms): 13 s on 8 vCPUs (AMD EPYC).", "r²SCAN+rVV10 search for saddles and their ends in our DFT code, with the learned potential PET-MAD choosing the steps (272 atoms): 3,051 s on 16 vCPUs (AMD EPYC).", "search for the lowest product with the learned potential PET-MAD and D3(BJ) (272 atoms): 894 s on 16 vCPUs (Intel Xeon).", "rev-vdW-DF2 single point in our DFT code, with a search for lower electronic states, 2 runs (268 to 272 atoms): 274 to 547 s each on 16 vCPUs (AMD EPYC, Intel Xeon).", "RPBE single point in our DFT code, with a search for lower electronic states, 2 runs (268 to 272 atoms): 377 to 508 s each on 16 vCPUs (AMD EPYC).", "HSE06-D3(BJ) single point in our DFT code, with a search for lower electronic states (272 atoms): 98 s on one H100.", "rev-vdW-DF2 single point of a molecule in our DFT code, with a search for lower electronic states (4 atoms): 10 s on 8 vCPUs (AMD EPYC).", "RPBE single point of a molecule in our DFT code, with a search for lower electronic states (4 atoms): 6 s on 8 vCPUs (AMD EPYC).", "HSE06-D3(BJ) single point of a molecule in our DFT code, with a search for lower electronic states (4 atoms): 11 s on 8 vCPUs (AMD EPYC).", "HSE06-D3(BJ) single point in our DFT code, with a search for lower electronic states (268 atoms): 93 s on one H200.", "rev-vdW-DF2 single points on 3 structures in our DFT code, with a search for lower electronic states (272 atoms): 2,214 s on 32 vCPUs (Intel Xeon).", "RPBE single points on 3 structures in our DFT code, with a search for lower electronic states (272 atoms): 1,681 s on 16 vCPUs (Intel Xeon).", "HSE06-D3(BJ) single points on 3 structures in our DFT code, with a search for lower electronic states (272 atoms): 10,483 s on 32 vCPUs (AMD EPYC 9755).", "r²SCAN+rVV10 force constants by finite differences in our DFT code, 4 runs (268 to 272 atoms): 1,683 to 4,621 s each on 16 vCPUs (AMD EPYC, Intel Xeon).", "r²SCAN+rVV10 force constants by finite differences in our DFT code (4 atoms): 40 s on 8 vCPUs (AMD EPYC)."]}